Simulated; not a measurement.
{"formula": "FeAl2TeO8", "space_group": "Cmmm", "property": "altermagnetism and spin splitting", "method": {"name": "r²SCAN+U (U = 2.5 eV on Fe)", "program": "dft", "known_error": "Its classing of a given order agreed with a second analysis for all 137 antiferromagnets in our tests, so it is as sure as the calculated order and structure."}, "notes": ["These values belong to the calculated collinear order, which may well not be the real one, and another order would have others.", "In the calculated order, spins are opposed in half of the Fe–Fe pairs at 4.43 Å and in all at 5.81 Å. The real crystal's pattern can be another.", "The values leave out spin–orbit coupling.", "The remaining notes are on the crystal's structure and ground state.", "In our tests on oxides, the gap in r²SCAN with a U missed measured ones by 0.5 eV on average, and was about as often too wide as too narrow.", "r²SCAN+U can choose the wrong magnetic order, or give one to a crystal that really has none."], "values": {"is_altermagnet": false, "largest_spin_moment_within_a_sphere_μB": 1.76}, "structure": {"cell": {"a": 6.142, "b": 6.376, "c": 5.813}, "sites": [["Fe", "2a", 0, 0, 0], ["Al", "4l", 0, 0.5, 0.2406], ["Te", "2d", 0, 0, 0.5], ["O", "4g", 0.3005, 0, 0], ["O", "4h", 0.3105, 0, 0.5], ["O", "8n", 0, 0.1952, 0.2476]], "relaxed_in": "r²SCAN+U (U = 2.5 eV on Fe)", "starting_structure": "a calculated one from the Alexandria database"}, "ground_state": {"method": "r²SCAN+U", "program": "dft", "energy_above_hull_meV_per_atom": 90, "magnetic_order": "antiferromagnetic"}, "notes_on_the_results": {"notes": ["It isn't an altermagnet, since a translation takes one spin's atoms to the other's, which makes the two spins' bands the same at every k-point. None of the orders that were searched is one."]}}